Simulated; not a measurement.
{"formula": "TaRuRhIr", "space_group": "Pmmm", "property": "plasma frequency and Fermi velocity", "method": {"name": "r²SCAN", "program": "The DFT code and BoltzTraP2 26.3.1", "known_error": "In our tests on 28 metals, its plasma frequencies missed the measured ones by 13% in the median and were mostly too high, most of all in the magnets Fe and FeSn, at 1.7 and 2.6 times the measured."}, "notes": ["BoltzTraP2 interpolated the bands from 559 irreducible k-points. The sums over the Fermi surface are at 300 K, without spin–orbit coupling. The plasma frequency is Drude's, unscreened. All electrons are taken to have one mean free path λ, which isn't calculated. Correlations that make electrons heavier are left out."], "structure": {"cell": {"a": 3.872, "b": 3.865, "c": 3.892}, "sites": [["Ta", "1a", 0, 0, 0], ["Ru", "1f", 0.5, 0.5, 0], ["Rh", "1g", 0, 0.5, 0.5], ["Ir", "1d", 0.5, 0, 0.5]], "relaxed_in": "r²SCAN", "starting_structure": "a calculated one from the Alexandria database"}, "values": {"plasma_frequency_eV": 5.99, "rms_fermi_velocity_1e5_m_per_s": 5.32, "resistivity_times_mean_free_path_1e-16_ohm_m2": 7.99, "lowest_plasma_frequency_eV": 5.48, "highest_plasma_frequency_eV": 6.55, "resistivity_times_mean_free_path_along_best_axis_1e-16_ohm_m2": 6.98, "resistivity_times_mean_free_path_along_worst_axis_1e-16_ohm_m2": 9.28}, "ground_state": {"method": "r²SCAN", "program": "dft", "energy_above_hull_meV_per_atom": 5, "magnetic_order": "none"}, "notes_on_the_results": {"notes": ["The plasma frequency is 6.55 eV along c, 5.91 along b and 5.48 along a, with a root mean square of 5.99. On their own k-mesh, these sums have 0.71 states per eV and atom at the Fermi level.", "The resistivity times λ is 6.98 × 10⁻¹⁶ Ω m² along c, 8.03 along b and 9.28 along a, with a harmonic mean of 7.99."]}, "run_times": {"this_property": ["r²SCAN single point with band energies, 3 runs (4 atoms, 686 k-points): from 10 s (bands at 219 k-points) to 13 s (bands at 320 k-points) on 4 vCPUs (AMD EPYC), summing to 36 s.", "BoltzTraP2, band interpolation and Boltzmann transport, 2 runs (4 atoms, 7 bands): 12 s (219 irreducible k-points) and 13 s (559 irreducible k-points) on 4 vCPUs (AMD EPYC).", "Together these used 4.1 vCPU-minutes."]}}